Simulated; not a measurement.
{"material": "amorphous SiO₂/largely crystalline HfO₂ with an oxide layer of Ag, at 10.9×10¹⁴ cations/cm²", "family": "thinner and thicker dipole layers between amorphous silica and largely crystalline hafnia", "design": {"dopant": "Ag", "codopant": null, "share": 50, "cations": 12}, "added_cations_1e14_per_cm2": {"Ag": 10.88}, "method": "Learned potentials made this structure. NEP89 quenched the two films, and PET-MAD relaxed them, and then, with every mass set to 25 u, melted the middle of the stack at 5000 K, held it at 3200 K for 4.5 ps, cooled it to 1400 K in 9 ps and then to 100 K, and relaxed it. r²SCAN at 500 eV (PAW, Γ point, dipole correction) then relaxed it for up to 12 steps, towards 0.12 eV/Å. Atoms tagged 0 stayed where the potentials put them, and those tagged 2 moved as one body. The undoped stacks' and crystalline oxides' values were calculated beforehand in the DFT code, with the same PAW files. A threshold shift is the vacuum step of a blank, which is the same stack with a layer of HfO₂, less this stack's. The blank's layer has as many cations as this one. What HSE06 adds to the blank is taken from a blank with eight. No cell was tested for whether bonds still join the silica to the hafnia.", "check_against_measurements": "At this dose the method failed its check. With La, Al and Y, mean shifts from the blank were 0.37 V off, where predicting no shift gives 0.29, though the three came out in the measured order. From the stack with no layer, which wasn't the check's zero, they were 0.20 V off. The measured values were interpolated or scaled from other doses, and the other elements and quantities are unchecked at this one. No measured shift was compared for Ag.", "limits": "There is no silicon channel, gate metal or fixed charge, and the layer was put at the interface by hand. The potentials have no explicit long-range electrostatics. PET-MAD's energies favour large dipoles more than r²SCAN's do, so it probably exaggerates differences between layers. The slab's free faces can set its gap. The melt's height is fixed by an assumed volume for each oxide, which the added thickness mostly repeats.", "note": "This is one small glass. Its step scatters from glass to glass by 0.6 to 1.2 V, depending on the layer, so only the mean of many is a prediction. A state's shares are as the DFT code divides it among the atoms, and another division would give other shares.", "zero_of_the_shifts": "The blank only adds HfO₂ to HfO₂, which should shift nothing, yet its vacuum step lies 0.41 ± 0.05 V from that of the stack with no layer, for an unknown cause. So the zero of these shifts is unsure by about that much, and those from the blank were mostly more negative than the measured ones.", "threshold_shift_of_all_cells_V": {"mean": -1.134, "standard_error": 0.082, "cells": 111, "mean_from_the_stack_with_no_layer": -0.73}, "r2SCAN": {"vacuum_step_hafnia_less_silica_eV": -0.118, "slab_gap_eV": 1.393, "highest_filled_state_shares": {"O": 0.43, "Si": 0.0, "Hf": 0.03, "Ag": 0.53}, "lowest_empty_state_shares": {"O": 0.36, "Si": 0.03, "Hf": 0.03, "Ag": 0.59}, "threshold_shift_V": -1.66, "largest_force_left_eV_per_angstrom": 0.113, "dopants": {"Ag": {"effective_coordination_number": 2.48, "oxygen_bond_angstrom": 2.22, "share_of_its_oxygens_on_Si": 0.3, "share_of_its_oxygens_on_Hf": 0.7}}, "Si_O_Si_bridges": 46, "oxygens_on_one_Si": 4, "O_O_bonds": 0}, "structure_from_the_learned_potentials": {"cell_angstrom": [10.5, 10.5, 29.0], "elements": "O O O Si O O Si Si O O O O O O Si O O Si Si O O O Si O O Si Si Si Si O O O Si Si O O O O O O O O O Si O Si O O O O O O Si Si Si O Si O Si O Si O O Si O Si Si O O O O O O O Hf O O O Hf O O O Hf O O O O Hf Hf Hf O Hf Hf Hf O Hf Hf O Hf O Hf Hf O O O Hf Hf O O O O O Hf O O O Hf O O O Hf Hf O Hf O Hf Hf O O O O O O O O O Hf O O O O O O O O O O Ag Ag Ag Ag Ag Ag Ag Ag Ag Ag O O O Ag Ag", "tags": "001010111011001110000110000011110101011110001100110011000111111100001100212122211211121222112121112111212212211112122212222121111112221122221212111111111111111111", "positions_angstrom": [[1.993, 1.491, 8.642], [4.124, 2.274, 7.246], [3.027, 6.596, 13.844], [9.264, 4.665, 5.721], [8.693, 9.008, 9.847], [5.684, 2.677, 5.214], [4.937, 10.08, 9.296], [3.44, 3.525, 10.93], [8.289, 1.062, 9.811], [8.797, 4.752, 7.276], [7.323, 7.805, 11.758], [0.904, 5.763, 9.498], [2.145, 7.383, 7.706], [10.11, 0.345, 8.398], [6.066, 4.902, 10.483], [9.858, 9.025, 12.075], [3.53, 3.679, 9.341], [0.971, 0.713, 7.635], [4.201, 2.12, 5.64], [4.209, 0.537, 5.278], [8.827, 8.846, 5.731], [3.252, 1.98, 11.262], [8.721, 10.319, 8.916], [0.707, 1.694, 6.352], [6.186, 9.282, 5.71], [2.077, 8.446, 6.473], [9.853, 7.606, 6.041], [4.667, 9.713, 6.098], [3.1, 0.398, 11.459], [4.67, 7.98, 12.177], [7.433, 4.928, 11.391], [6.491, 4.392, 8.984], [0.854, 7.152, 8.67], [8.347, 3.588, 11.186], [7.365, 2.613, 7.345], [4.878, 4.147, 11.359], [4.688, 10.034, 7.687], [5.804, 8.837, 9.84], [0.29, 6.147, 12.098], [0.867, 8.322, 9.888], [1.414, 0.076, 11.352], [10.065, 7.369, 7.667], [2.804, 2.816, 5.067], [7.881, 3.848, 8.263], [3.55, 10.06, 10.14], [7.055, 1.045, 10.838], [1.689, 9.894, 7.078], [1.978, 3.761, 7.344], [9.577, 3.435, 12.191], [5.573, 6.398, 10.299], [3.549, 8.567, 5.798], [7.71, 10.076, 7.734], [3.186, 7.375, 12.442], [1.381, 5.634, 11.075], [2.926, 2.761, 8.213], [8.186, 3.61, 5.048], [1.425, 3.113, 5.958], [5.713, 0.882, 9.936], [8.346, 9.02, 11.435], [7.451, 10.329, 11.855], [5.827, 7.773, 11.06], [7.167, 2.474, 11.53], [3.793, 0.113, 12.859], [0.844, 8.978, 11.365], [9.304, 6.249, 5.305], [7.235, 2.443, 5.723], [7.643, 9.903, 6.124], [7.726, 0.898, 5.432], [8.802, 3.565, 9.598], [2.006, 4.137, 11.428], [0.268, 4.088, 5.388], [0.856, 7.983, 5.489], [8.221, 4.827, 23.899], [9.642, 9.897, 17.883], [1.677, 3.074, 23.523], [1.678, 0.893, 16.156], [8.219, 1.327, 23.895], [0.205, 10.075, 22.138], [9.592, 8.324, 22.424], [6.703, 1.264, 14.512], [6.402, 10.231, 18.027], [0.203, 3.076, 22.136], [5.169, 8.842, 17.168], [8.221, 5.244, 15.37], [9.391, 1.224, 20.277], [2.928, 10.082, 21.94], [9.354, 4.728, 20.288], [1.678, 10.075, 23.526], [1.678, 6.573, 23.519], [6.928, 6.574, 23.527], [9.301, 3.404, 17.942], [5.248, 1.407, 18.378], [4.344, 8.327, 22.422], [3.024, 10.02, 19.843], [2.972, 8.327, 23.892], [8.277, 6.852, 16.481], [2.954, 6.822, 19.666], [3.878, 10.27, 18.112], [6.924, 3.074, 23.524], [4.691, 1.654, 16.463], [8.532, 2.908, 19.672], [2.7, 2.475, 16.527], [0.529, 1.326, 23.952], [6.583, 7.792, 16.257], [2.972, 4.824, 23.89], [9.591, 1.325, 22.424], [2.802, 3.317, 19.752], [5.78, 8.328, 23.952], [5.454, 3.074, 22.134], [9.899, 6.328, 17.878], [1.656, 8.47, 19.576], [4.612, 9.594, 15.465], [4.803, 0.858, 14.598], [2.93, 6.576, 21.936], [1.418, 4.127, 16.02], [5.456, 6.576, 22.137], [4.339, 1.324, 22.424], [0.531, 4.828, 23.949], [9.338, 8.224, 15.449], [8.179, 10.075, 21.941], [6.927, 10.075, 23.524], [9.59, 4.825, 22.424], [8.222, 8.325, 23.897], [8.9, 6.563, 19.638], [0.531, 8.322, 23.95], [0.422, 4.476, 17.74], [10.429, 10.012, 19.548], [3.39, 2.475, 14.504], [6.704, 2.632, 19.083], [1.5, 0.719, 19.736], [1.699, 5.186, 19.241], [8.178, 6.575, 21.941], [0.206, 6.574, 22.13], [5.779, 4.825, 23.949], [4.144, 1.41, 20.215], [3.975, 3.151, 18.185], [4.343, 4.825, 22.42], [5.778, 1.324, 23.95], [2.925, 3.07, 21.937], [2.97, 1.326, 23.9], [1.494, 2.846, 18.291], [8.176, 3.078, 21.94], [4.212, 8.312, 20.346], [5.458, 10.076, 22.131], [9.45, 8.345, 20.328], [1.952, 8.472, 12.448], [4.033, 4.941, 20.276], [5.897, 5.016, 19.024], [7.293, 9.945, 19.927], [7.516, 3.207, 15.005], [0.219, 9.864, 16.012], [1.472, 0.864, 13.991], [3.241, 6.862, 15.937], [0.662, 7.534, 14.424], [0.234, 1.806, 11.654], [0.493, 3.711, 14.036], [9.21, 5.756, 13.529], [2.802, 6.47, 11.157], [3.885, 7.267, 17.897], [7.365, 6.56, 18.492], [7.919, 10.052, 15.204], [3.404, 4.5, 14.019]]}, "structure_after_r2SCAN": {"cell_angstrom": [10.5, 10.5, 29.0], "elements": "O O O Si O O Si Si O O O O O O Si O O Si Si O O O Si O O Si Si Si Si O O O Si Si O O O O O O O O O Si O Si O O O O O O Si Si Si O Si O Si O Si O O Si O Si Si O O O O O O O Hf O O O Hf O O O Hf O O O O Hf Hf Hf O Hf Hf Hf O Hf Hf O Hf O Hf Hf O O O Hf Hf O O O O O Hf O O O Hf O O O Hf Hf O Hf O Hf Hf O O O O O O O O O Hf O O O O O O O O O O Ag Ag Ag Ag Ag Ag Ag Ag Ag Ag O O O Ag Ag", "tags": "001010111011001110000110000011110101011110001100110011000111111100001100212122211211121222112121112111212212211112122212222121111112221122221212111111111111111111", "positions_angstrom": [[1.993, 1.491, 8.642], [4.124, 2.274, 7.246], [3.009, 6.395, 13.726], [9.264, 4.665, 5.721], [8.679, 9.001, 9.846], [5.684, 2.677, 5.214], [4.91, 10.059, 9.297], [3.406, 3.49, 10.924], [8.266, 1.049, 9.809], [8.797, 4.752, 7.276], [7.305, 7.767, 11.733], [0.88, 5.731, 9.431], [2.145, 7.383, 7.706], [10.11, 0.345, 8.398], [6.024, 4.87, 10.462], [9.834, 8.972, 12.079], [3.544, 3.664, 9.337], [0.971, 0.713, 7.635], [4.201, 2.12, 5.64], [4.209, 0.537, 5.278], [8.827, 8.846, 5.731], [3.199, 1.94, 11.226], [8.72, 10.311, 8.922], [0.707, 1.694, 6.352], [6.186, 9.282, 5.71], [2.077, 8.446, 6.473], [9.853, 7.606, 6.041], [4.667, 9.713, 6.098], [3.052, 0.35, 11.414], [4.649, 7.885, 12.171], [7.393, 4.899, 11.368], [6.482, 4.379, 8.964], [0.854, 7.152, 8.67], [8.303, 3.559, 11.174], [7.365, 2.613, 7.345], [4.849, 4.112, 11.349], [4.688, 10.034, 7.687], [5.765, 8.811, 9.845], [0.257, 6.129, 12.012], [0.847, 8.297, 9.886], [1.38, 0.012, 11.346], [10.065, 7.369, 7.667], [2.804, 2.816, 5.067], [7.881, 3.848, 8.263], [3.492, 10.046, 10.067], [7.032, 1.011, 10.841], [1.689, 9.894, 7.078], [1.978, 3.761, 7.344], [9.551, 3.416, 12.141], [5.556, 6.371, 10.262], [3.549, 8.567, 5.798], [7.71, 10.076, 7.734], [3.158, 7.278, 12.389], [1.347, 5.596, 11.01], [2.926, 2.761, 8.213], [8.186, 3.61, 5.048], [1.425, 3.113, 5.958], [5.692, 0.855, 9.935], [8.331, 8.99, 11.438], [7.433, 10.296, 11.844], [5.802, 7.733, 11.051], [7.136, 2.445, 11.525], [3.814, 0.01, 12.746], [0.826, 8.91, 11.391], [9.304, 6.249, 5.305], [7.235, 2.443, 5.723], [7.643, 9.903, 6.124], [7.726, 0.898, 5.432], [8.786, 3.547, 9.593], [1.947, 4.09, 11.352], [0.268, 4.088, 5.388], [0.856, 7.983, 5.489], [7.877, 4.658, 23.735], [9.218, 9.887, 17.578], [1.333, 2.905, 23.359], [1.423, 0.632, 16.074], [7.875, 1.159, 23.731], [-0.139, 9.906, 21.974], [9.248, 8.155, 22.26], [6.502, 1.151, 14.577], [6.181, 10.134, 17.856], [-0.141, 2.907, 21.972], [5.014, 8.639, 17.04], [8.003, 5.052, 15.258], [9.044, 1.036, 20.096], [2.584, 9.913, 21.776], [9.013, 4.551, 20.132], [1.334, 9.906, 23.361], [1.334, 6.405, 23.355], [6.584, 6.406, 23.363], [8.973, 3.178, 17.808], [4.899, 1.219, 18.288], [4.0, 8.158, 22.258], [2.656, 9.805, 19.678], [2.628, 8.158, 23.727], [8.096, 6.677, 16.321], [2.676, 6.636, 19.496], [3.673, 10.016, 18.028], [6.58, 2.905, 23.36], [4.337, 1.466, 16.381], [8.184, 2.731, 19.537], [2.368, 2.26, 16.428], [0.185, 1.157, 23.787], [6.478, 7.735, 16.075], [2.628, 4.655, 23.726], [9.247, 1.156, 22.26], [2.502, 3.196, 19.613], [5.436, 8.16, 23.788], [5.11, 2.905, 21.97], [9.546, 6.117, 17.813], [1.349, 8.24, 19.329], [4.391, 9.398, 15.369], [4.612, 0.677, 14.559], [2.586, 6.408, 21.772], [1.069, 3.949, 15.919], [5.112, 6.408, 21.973], [3.995, 1.155, 22.26], [0.187, 4.659, 23.785], [9.441, 7.707, 15.294], [7.835, 9.906, 21.776], [6.583, 9.906, 23.36], [9.246, 4.656, 22.26], [7.878, 8.156, 23.733], [8.496, 6.4, 19.533], [0.187, 8.153, 23.786], [0.08, 4.288, 17.644], [10.028, 9.851, 19.267], [3.054, 2.243, 14.398], [6.351, 2.458, 18.984], [1.122, 0.464, 19.466], [1.4, 5.014, 19.094], [7.834, 6.406, 21.777], [-0.138, 6.406, 21.966], [5.435, 4.656, 23.784], [3.766, 1.238, 20.071], [3.669, 2.982, 18.058], [3.999, 4.656, 22.256], [5.434, 1.156, 23.786], [2.581, 2.902, 21.772], [2.626, 1.158, 23.735], [1.178, 2.673, 18.175], [7.832, 2.91, 21.776], [3.876, 8.135, 20.201], [5.114, 9.907, 21.967], [9.108, 8.199, 20.131], [1.956, 8.392, 12.428], [3.744, 4.782, 20.119], [5.678, 4.752, 18.775], [6.905, 9.762, 19.806], [7.318, 3.072, 14.962], [0.14, 9.456, 15.713], [1.041, 0.937, 13.929], [3.212, 6.575, 15.821], [0.739, 6.867, 14.449], [0.243, 1.83, 11.481], [-0.008, 3.722, 14.088], [8.882, 5.902, 13.308], [2.78, 6.417, 11.07], [3.735, 7.041, 17.77], [6.982, 6.49, 18.379], [7.891, 10.745, 16.048], [3.164, 4.268, 13.965]]}, "run_times": ["melt and quench of 2 cells with the learned potential PET-MAD, 64 runs (162 atoms): 2,714 to 6,648 s each on 4 vCPUs (AMD EPYC, Intel Xeon).", "r²SCAN relaxation, 126 runs (162 atoms): 126 to 1,139 s each on 16 vCPUs (AMD EPYC, Intel Xeon).", "HSE06 single point, 3 runs (162 atoms): 479 to 527 s each on 16 vCPUs (AMD EPYC)."]}